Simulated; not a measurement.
{"formula": "H4B2O4", "space_group": "P2_1/c", "property": "relaxed structure and ground state", "method": {"name": "optB88-vdW", "program": "VASP 6.6.1", "in_general": "The crystal is relaxed with density functional theory in VASP, a plane-wave PAW code, using optB88-vdW, a nonlocal van der Waals functional, with spin. DFT starts from a learned potential's guess (PET-MAD or PET-OMat) where that lies near the starting structure, and from the starting structure too where the guess goes far. A few collinear magnetic orders are tried wherever a moment survives, and the relaxation keeps the starting symmetry unless such an order lowers it. All this is at 0 K, for perfectly ordered crystals, without zero-point energy, spin–orbit coupling or a Hubbard U. VASP gives the energies, forces and stresses, and our own optimiser moves the atoms and the cell, with the stress corrected for the finite cutoff."}, "notes": ["Its formula, as written here, counts as 2 formula units."], "structure": {"cell": {"a": 7.247, "b": 7.652, "c": 6.907, "beta": 114.56}, "sites": [["H", "4e", 0.0676, 0.1999, 0.0615], ["H", "4e", 0.2027, 0.5662, 0.6974], ["H", "4e", 0.3339, 0.6204, 0.3476], ["H", "4e", 0.3786, 0.1598, 0.8813], ["B", "4e", 0.079, 0.5767, 0.085], ["B", "4e", 0.4247, 0.0819, 0.4226], ["O", "4e", 0.0528, 0.7452, 0.5608], ["O", "4e", 0.2469, 0.0554, 0.2436], ["O", "4e", 0.2491, 0.5228, 0.2587], ["O", "4e", 0.4777, 0.2466, 0.9766]], "relaxed_in": "optB88-vdW", "starting_structure": "a measured one from the Crystallography Open Database", "before_relaxation": {"space_group": "P2_1/c", "cell": {"a": 7.409, "b": 7.666, "c": 7.042, "beta": 116.04}, "sites": [["H", "4e", 0.048, 0.211, 0.042], ["H", "4e", 0.208, 0.546, 0.708], ["H", "4e", 0.328, 0.605, 0.334], ["H", "4e", 0.392, 0.176, 0.901], ["B", "4e", 0.08, 0.5763, 0.0839], ["B", "4e", 0.4235, 0.0816, 0.4243], ["O", "4e", 0.0537, 0.7468, 0.5591], ["O", "4e", 0.2462, 0.0551, 0.2479], ["O", "4e", 0.2498, 0.5226, 0.2543], ["O", "4e", 0.4758, 0.2485, 0.9797]]}}, "values": {"volume_Å3_per_atom": 8.71, "density_g_per_cm3": 1.71, "formation_energy_eV_per_atom": -1.439, "band_gap_eV": 4.71, "least_direct_gap_eV": 4.72, "magnetic_order": "none"}, "measured": ["Measured at an unlisted temperature: a = 7.409 Å, b = 7.666 Å, c = 7.042 Å and β = 116.04° (Baber et al., New Journal of Chemistry, 2003; COD 7050579). The relaxed volume is 3.1% smaller. In the measured cell, the relaxed fractional coordinates put every atom but H within 0.04 Å of its measured place, and every H within 0.18 Å. A measured place of H is often rough, above all where it was found with X-rays, which hardly see H and put it too near the atom that it is bonded to."], "notes_on_the_results": {"notes": ["Relaxed H₄B₂O₄ (its formula unit is taken as H₂BO₂): space group P2_1/c, 40 atoms in the primitive cell, 8.71 Å³ per atom, 1.71 g/cm³", "Neighbours: H1 and H2 have 1 O at 0.99 Å, and face 1 O at 1.76 to 1.77 Å (O–H···O 161 to 162°). H3 and H4 have 1 O at 1.00 Å, and face 1 O at 1.70 Å (O–H···O 166°). B1 and B2 have 2 O at 1.37 to 1.38 Å (115 to 116° apart) and 1 B at 1.71 to 1.72 Å. O1, O2, O3 and O4 have 1 H at 0.99 to 1.00 Å and 1 B at 1.37 to 1.38 Å.", "The strongest bonds, judged by their lengths, form separate H₄B₂O₄ groups, and the shortest contact between those is H–O at 1.70 Å. Between atoms other than H it is O–O at 2.68 Å.", "DFT ends in this structure both from the starting structure and from a learned potential's guess.", "Formation energy: −1.439 eV per atom, from H₂ molecules, α-rhombohedral B (space group R-3m) and O₂ molecules.", "Magnetism: no moments survive from a start with parallel spins.", "Band gap (optB88-vdW): 4.71 eV, indirect, from a point near k = (0.17, 0, −0.38) to Γ. The least direct gap is 4.72 eV, at Γ. Here k is in the reciprocal axes of the conventional cell."]}, "run_times": {"this_calculation": ["The learned potential PET-MAD, first guess at the structure, which DFT may not use (40 atoms): 18 s on 4 vCPUs (AMD EPYC).", "VASP, optB88-vdW single point, 2 runs (40 atoms, 16 k-points, spin-polarised, light settings): 73 to 78 s each on 32 vCPUs (AMD EPYC).", "The learned potential PET-OMat, finite-difference Hessian to precondition DFT's relaxation, 3 runs (40 atoms): 12 to 24 s each on 4 vCPUs, summing to 49 s.", "VASP, optB88-vdW relaxation, 3 runs (40 atoms): from 5.1 min (16 k-points, 5 steps) to 7.5 min (60 k-points, 5 steps) on 32 vCPUs, summing to 19 min.", "VASP, optB88-vdW single point with band energies (40 atoms, 36 k-points, bands at 104 k-points): 8.6 min on 32 vCPUs (Intel Xeon).", "Together these used 16 vCPU-hours."]}}